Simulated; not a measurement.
{"formula": "Hf2NiAu3Al2", "space_group": "P3m1", "property": "orbital make-up of the electronic states", "method": {"name": "r²SCAN, with Löwdin's projections of the states", "program": "our DFT code", "known_error": "In our tests on 61 crystals, our DFT code and VASP agreed within 0.05 eV on a centre and 1 point on a share nine times in ten, but another choice of orbitals often changes a share by 10 to 60% of itself, and typically moves a centre by 0.1 eV, or by 0.3 for an early metal's d and 0.7 for a metal's p."}, "notes": ["Our DFT code projects the states on free atoms' orbitals, made orthogonal by Löwdin's method, and our own script averages over energy, so counts and shares are approximate.", "A shell's centre is the mean energy of the middle 80% of its filled states, over all its element's atoms, and its marks are the means around their 10% and 90% points. Its count includes its share of the bonds, so a formally empty shell has one too.", "Energies are from the Fermi level, and states are counted down to −12 eV, or −17 for Hf 5d and Al 3p. A shell may have gaps between its marks, so its centre is a mean and needn't be a level. Weight in a distant band can pull a mark far out, and the centre too.", "Densities of states are of both spins, and are converged to about 5%, except beside narrow peaks and in dips. Those at the Fermi level are averaged over about 0.1 eV, so beside a steep edge they take in its tail.", "The rest of the states lies in shells that aren't named, such as most elements' outer s, or in no orbital, as between the atoms. Most metals' empty p shells aren't projected on, so their neighbours' counts and shares take in part of that weight.", "These states are calculated without spin–orbit coupling, which would split Au 5d and Hf 5d."], "structure": {"cell": {"a": 4.336, "c": 8.445}, "sites": [["Hf", "1a", 0, 0, 0], ["Hf", "1b", "1/3", "2/3", 0.4839], ["Ni", "1a", 0, 0, 0.3171], ["Au", "1a", 0, 0, 0.6382], ["Au", "1b", "1/3", "2/3", 0.1633], ["Au", "1b", "1/3", "2/3", 0.8337], ["Al", "1c", "2/3", "1/3", 0.2751], ["Al", "1c", "2/3", "1/3", 0.7321]], "relaxed_in": "r²SCAN", "starting_structure": "a calculated one from the Open Quantum Materials Database"}, "values": {"filled_shells": {"Hf 5d": {"electrons_per_atom": 3.1, "centre_eV": -3.04, "lower_mark_eV": -7.1, "upper_mark_eV": -0.4}, "Ni 3d": {"electrons_per_atom": 8.9, "centre_eV": -2.17, "lower_mark_eV": -3.4, "upper_mark_eV": -1.3}, "Au 5d": {"electrons_per_atom": 9.5, "centre_eV": -6.04, "lower_mark_eV": -7.3, "upper_mark_eV": -4.2}, "Al 3p": {"electrons_per_atom": 2.6, "centre_eV": -3.73, "lower_mark_eV": -7.7, "upper_mark_eV": -0.8}}, "states_at_the_fermi_level_per_eV_per_atom": 0.4, "mean_states_per_eV_per_atom_in_ranges_from_the_fermi_level": {"−1.5 to 0 eV": 0.47, "−0.3 to 0 eV": 0.42, "0 to 0.3 eV": 0.44, "0 to 1.5 eV": 0.37}, "shares_at_the_fermi_level_percent": {"Hf 5d": 45, "Al 3p": 19, "Ni 3d": 16, "Au 5d": 10, "the rest": 10}, "states_at_the_fermi_level_per_eV_per_atom_of_its_element": {"Hf 5d": 0.72, "Ni 3d": 0.5, "Au 5d": 0.11, "Al 3p": 0.31}}, "ground_state": {"method": "r²SCAN", "program": "our DFT code", "energy_above_hull_meV_per_atom": 60, "magnetic_order": "none"}, "notes_on_the_results": {"notes": ["Within 1.5 eV of the Fermi level the density of states, per eV and atom and averaged over about 0.1 eV, is highest (0.75) at the upper end of that range. Within 1.5 eV of the Fermi level it is lowest (0.19) at +0.75 eV."]}, "run_times": {"this_property": ["Our DFT code, r²SCAN single point with density of states (8 atoms, 500 k-points, 2,592-point k-mesh for the density of states): 29 s on 16 vCPUs (AMD EPYC)."]}}